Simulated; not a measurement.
{"fragment": "CCHC", "formula": "C3H", "face": "C54-TiSi₂(131)", "about": "Part of a network of reactions for the thermal atomic layer deposition of TiSi2 on itself. The slab was cut from the crystal at rev-vdW-DF2's lattice (a = 4.805, b = 8.267, c = 8.541 Å), and is 7.5 Å thick, with its lowest 50% of atoms held and Si and Ti outermost. In rev-vdW-DF2 its surface energy is 10% above that of the lowest face that was tried, (111), at chemical potentials midway between those of the film's equilibria with its two neighbouring solids. In rev-vdW-DF2's tests of this slab with Cl, CO and an adatom, a finer k-mesh than the energies' moved an energy of adsorption by up to 0.01 eV (0.8%), a wider cell (where the site was the same) by 0.008 eV (0.5%), and more held layers by 0.01 eV (0.7%), where the percentages are of those energies' mean size. By rev-vdW-DF2's static energies this ending would take up more Si even at the film's Si-poor limit, so a lone fragment here binds to a face that would probably be partly covered. The film is taken to be this form of the crystal, though it may grow in another, or be amorphous.", "method": "Plane-wave PAW DFT. rev-vdW-DF2 made the structures and vibrations, from starts that learned potentials proposed, and r²SCAN+rVV10, optB88-vdW and RPBE are single points on those structures. optB88-vdW is close kin to rev-vdW-DF2, so their agreement shows little, and RPBE has no dispersion, so it binds large fragments too weakly. A star marks what is adsorbed. Each fragment is alone in its cell on a clean face, where a film that grows is crowded and rough. Energies are electronic, with no zero-point energy unless they say so. The slab is Ti24Si48, with its lowest 36 atoms held, in a cell of 1.11 nm² by 22.5 Å, with a dipole correction. Its k-mesh is 2×2 shifted for structures and 3×3 shifted for energies, which are extrapolated from a Gaussian smearing of 0.2 eV. Each energy had a search for lower electronic states. rev-vdW-DF2's also tested for a magnet, and the other methods have spin only where it found one. Free molecules and solids were relaxed in rev-vdW-DF2 too, in cells and meshes of their own, and each method has one cutoff for them and the slab. Atoms count as bonded within 1.22 times the sum of their covalent radii plus 0.1 Å, and hollows of different stacking aren't told apart. Wavenumbers are with the slab held still, so by the reduced mass the stretch of a bond to one of its atoms is too low, by up to about half where that atom is much the lighter.", "search": "The learned potential PET-MAD relaxed 112 starts, which were made by docking it at random sites. It then tried 64 changes to the lowest. Another learned potential relaxed 144 more starts. DFT relaxed 2 of the proposed structures.", "known_errors": ["Against 9 binding energies of H, O and small molecules on Ru, Rh and Ir, derived from measurements, the mean absolute error was 0.33 eV (29% of the mean size) in rev-vdW-DF2, 0.49 (43%) in r²SCAN+rVV10, 0.33 (29%) in optB88-vdW and 0.29 (25%) in RPBE. In rev-vdW-DF2, all of them were too strong. RPBE's error is mostly that of NH₃ and two alkanes, which it binds too weakly or not at all. In rev-vdW-DF2, 7 differences between them of over 0.2 eV (0.61 on average) were 25% off, and 100% had the right sign. So rev-vdW-DF2 missed our pass mark (0.2 eV and 25%, with differences under 50% off and 85% right in sign). Trends between faces are barely tested. No measured case had a halogen, a precursor or a large ligand, or was on Mo or a compound.", "A random 75 early fragments were searched again, about three times as hard and from another seed. In rev-vdW-DF2 that found a state over 0.1 eV lower (3% of a mean formation energy) in 6 of them, by at most 0.8 eV. The larger ones among them had had about 50 to 65 starts on PET-MAD, where later ones have 112."], "first_starts_that_became_something_else_on_PET-MAD": {"cyclo[CCCH]*": 12}, "formation_energy_eV": {"reaction": "3 CH4(g) → CCHC* + 5.5 H2(g)", "rev-vdW-DF2": 3.52, "r²SCAN+rVV10": 4.0, "optB88-vdW": 3.5, "RPBE": 4.49, "range": "0.99 eV, 26% of their mean size (0.50 eV without RPBE)", "signs": "agree"}, "in_rev-vdW-DF2": {"bonded": "C to 2 Si and 1 Ti; C to 1 Ti; C to 1 Si and 2 Ti", "bonds_to_the_slab_Å": {"C1–Si(s)": [1.88, 1.94], "C1–Ti(s)": [2.2], "C2–Ti(s)": [2.27], "C4–Si(s)": [1.92], "C4–Ti(s)": [2.11, 2.15]}, "own_bonds_Å": {"C1–C2": 1.43, "C2–H3": 1.1, "C2–C4": 1.44}, "bader_charge_e": -2.84, "bader_charges_e": {"C1": -1.51, "C2": -0.08, "H3": 0.02, "C4": -1.27}, "work_function_eV": {"clean": 4.38, "with_it": 4.5}, "d_band_centre_of_the_bonded_atoms_when_clean_eV": 1.09, "largest_move_of_a_slab_atom_Å": 0.24, "wavenumbers_cm-1": "289 360 418 481 506 547 685 876 1106 1182 1277 2906", "poses_and_their_eV_above_it_on_the_structures_mesh": [["C to 2 Si and 1 Ti; C to 1 Ti; C to 1 Si and 2 Ti", 0.0], ["C to 1 Si and 2 Ti; C to 1 Ti; C to 2 Si and 1 Ti", 0.31]], "structure_Å": "C1 0.00 0.00 1.07; C2 0.78 1.11 1.53; H3 1.73 0.85 2.02; C4 0.62 2.45 1.04; Ti(s) 0.50 1.20 -0.71; Si(s) 0.98 -1.42 0.18; Si(s) -1.65 -0.14 0.16; Ti(s) -0.43 3.97 0.02; Si(s) 2.12 3.11 0.05"}, "run_times": ["a search for a fragment's poses with the learned potential PET-MAD (76 atoms): 325 s on 16 vCPUs (AMD EPYC).", "relaxations with a learned potential, and not DFT (76 atoms): 37 s on one shared H100.", "rev-vdW-DF2 relaxation of a slab, 3 runs (72 to 76 atoms): 31 to 63 s each on 16 vCPUs (AMD EPYC, Intel Xeon).", "rev-vdW-DF2 single point on a slab, with a search for lower electronic states, 3 runs (72 to 76 atoms): 17 to 623 s each on 16 vCPUs (AMD EPYC, Intel Xeon).", "r²SCAN+rVV10 single point on a slab, with a search for lower electronic states, 2 runs (72 to 76 atoms): 97 to 275 s each on 16 vCPUs (AMD EPYC, Intel Xeon).", "optB88-vdW single point on a slab, with a search for lower electronic states, 2 runs (72 to 76 atoms): 22 to 41 s each on 16 vCPUs (AMD EPYC).", "RPBE single point on a slab, with a search for lower electronic states, 2 runs (72 to 76 atoms): 28 to 38 s each on 16 vCPUs (AMD EPYC, Intel Xeon).", "rev-vdW-DF2 force constants of an adsorbate by finite differences in the DFT code (76 atoms): 285 s on 16 vCPUs (AMD EPYC)."]}